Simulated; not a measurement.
{"formula": "La2Rh2O7", "space_group": "Fd-3m", "property": "optical response and colour of a metal", "method": {"name": "r²SCAN", "program": "dft", "known_error": "In our tests on 21 metals, its reflectance near 633 nm missed the measured one by 4 percentage points in the median, but by 19 to 28 in copper, TiN and AuAl₂, and in an earlier test by 38 in VN."}, "notes": ["The spectrum is that of independent particles, without local fields or spin–orbit coupling. The free electrons' damping isn't calculated, but taken as 0.1 eV. The transitions between bands are smeared by 0.1 eV, and their lifetimes, which would smooth peaks and dips, are left out.", "A reflectance is a flat surface's at normal incidence, and the colour is that of its mirror reflection in daylight. They and ε are means over polarisations. The film is free-standing and has that mean ε, and the sunlight is AM1.5G. The sphere is far smaller than the wavelength, and a value for a range is a mean over photon energy.", "These are the figures of the magnetic order that is given, and can change much with that order. The plasma energy and colour can be far off if the moments are false. r²SCAN misplaces the f levels of La, so the transitions from or to them are unreliable.", "The lowest plasmon is taken as the first energy at which ε₁ rises through zero with an ε₂ under 2, or under 5 if that zero is sharp. The strongest peak of energy loss can lie far higher.", "The remaining notes are on the crystal's structure and ground state.", "Without a U, r²SCAN can turn an insulating oxide or halide with moments into a metal.", "r²SCAN can give a metal moments that are too large, or that the real one lacks, and can choose the wrong order."], "caution": "The crystal's structure or ground state is in some doubt; see the notes after the results.", "structure": {"origin_choice": 2, "cell": {"a": 10.461}, "sites": [["La", "16c", 0, 0, 0], ["Rh", "16d", 0.5, 0.5, 0.5], ["O", "8a", 0.125, 0.125, 0.125], ["O", "48f", 0.4222, 0.125, 0.125]], "relaxed_in": "r²SCAN", "starting_structure": "a calculated one from the Alexandria database"}, "values": {"unscreened_plasma_energy_of_free_electrons_eV": 1.46, "lowest_plasmon_eV": 1.09, "interband_onset_eV": null, "width_of_clear_window_above_plasmon_eV": 0.0, "reflectance_percent": {"450 nm": 31, "550 nm": 27, "633 nm": 21, "650 nm": 20}, "permittivity_at_633_nm": {"ε1": 7.4, "ε2": 0.57}, "interband_ε2": {"0.5 eV": 18, "0.75 eV": 8.3, "1 eV": 2.8, "1.25 eV": 0.9, "1.5 eV": 0.67, "2 eV": 0.63, "3 eV": 7.7, "5 eV": 6.0}, "colour_CIELAB": {"L*": 58, "a*": -4, "b*": -8, "C*": 9}, "sunlight_absorbed_by_an_opaque_piece_percent": 74, "daylight_through_a_10_nm_film_percent": 68, "absorption_of_a_small_sphere_in_water_um2_per_um3": {"400 to 700 nm": 7.2, "700 to 1350 nm": 7.0}, "mean_interband_ε2_from_800_to_2500_nm": 5.0}, "ground_state": {"method": "r²SCAN", "program": "dft", "energy_above_hull_meV_per_atom": 25, "magnetic_order": "ferromagnetic"}, "notes_on_the_results": {"notes": ["With the transitions between bands, the lowest plasmon lies at 1.09 eV, where the mean ε₁ rises through zero and ε₂, with the free electrons' part, is 1.9.", "Up to 8 eV, the mean ε₂ of the transitions between bands has local peaks of 8.3 at 2.9 eV and 6.1 at 5.0 eV. It is already over 1 at 0.3 eV, the lowest energy that is looked at, so no onset is given. But it falls under 1 higher up. Counting only energies below 5 eV, it stays there longest from 1.23 eV, and that stretch ends at 2.08 eV. It is over 1 at the plasmon, so no clear window, in which it would stay under 1, opens there.", "Between 0.5 and 5 eV, a small sphere of it in water absorbs with its most prominent peak at 0.98 eV, where its cross-section for each volume is 25 μm² per μm³ and ε is −1.8 + 3.4i. By 5 eV that cross-section has risen further, to 42. The sphere's plasmon needs ε₁ near −3.5 and a small ε₂.", "The remaining notes are on the crystal's structure and ground state.", "The Rh ions lie on a symmetry axis and, by a rough count from the net moment, may have their d level partly filled, and no run started from a Jahn–Teller distortion that alternates from ion to ion. So r²SCAN could have missed a gap that needs such a distortion, or an order of the orbitals or charges.", "The ground state leaves out spin–orbit coupling, which is strong on Rh, and can change or remove the moments, and with them the order and any gap."]}, "run_times": {"this_property": ["r²SCAN single point with independent-particle optics (22 atoms, 8×8×8 k-mesh, 258 bands, k·p interpolation between the k-points, spin-polarised): 83 s on 16 vCPUs (AMD EPYC)."]}}